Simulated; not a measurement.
{"property": "capture of carriers at a defect's level", "host": "monoclinic HfO₂", "formula": "HfO2", "space_group": "P2_1/c", "defect": "a vacancy of O next to an interstitial H", "symbol": "v_O–H_i", "level": "(0/-1)", "lies_on": "site 1 of O's 2 kinds (4 Hf at a mean 2.20 Å in the crystal)", "method": "Every value is calculated by DFT, and not measured, in our plane-wave PAW DFT code. Each is under its method's name: the screened hybrid HSE06; DD-r²SCAN, which is r²SCAN with a share of 1/ε∞ = 0.22 of unscreened exact exchange; the middle-range hybrid HISS; or plain r²SCAN, whose gap is too narrow. The cell has 144 sites, on r²SCAN's lattice, with one mean-value k-point and smooth cutoffs centred on 510 eV (HSE06 and HISS) and 540 eV (DD-r²SCAN and r²SCAN). Each charge's start came from a search of many sites, shapes and spins in r²SCAN and HSE06, on an earlier build. HSE06 relaxed those starts. To find two states that a downhill path joins, one charge's structure is then given the other charge and relaxed. Each method relaxed both states at those spins, and followed each along the line through the minima, with closed shells kept unpolarised. Lower electronic states were searched for at both minima's structures, and not at the other points. The points take a looser SCF tolerance than the default, which moved a test's energy by under 0.2 meV. Where the carrier leaves its orbital on the defect, the difference of the two curves is extended as a straight line. Levels have Kumagai and Oba's correction (Phys. Rev. B 89, 195205), and count from that method's own band edges. The ions beyond the cell are added, as a second vibration that a point charge displaces, to the relaxation energies, Huang–Rhys factors, light, barriers and cross-sections. Cross-sections follow Alkauskas, Yan and Van de Walle (Phys. Rev. B 90, 075202), on each method's anharmonic curves. All take HSE06's electron–phonon coupling with the bands within 26 meV of the edge, uncorrected for the cell's charge, and a point charge's Sommerfeld factor at HSE06's harmonic mean mass. That analysis is by our own code. There is no spin–orbit coupling, dispersion term, vibrational entropy or narrowing of the gap by vibrations.", "lab_check": {"result": "This kind missed most of the marks that were set before it was compared with measurements. Only its levels passed. The figures are HSE06's, mostly for Si, Ge and GaN, and no gate oxide or silicon nitride was checked.", "levels": "Passed in HSE06 and DD-r²SCAN, and missed in the other two. 55 of 57 were found, and missed by 0.13 eV on average (10% of the gap), and by up to 0.67. DD-r²SCAN's missed by 0.13, HISS's by 0.18 and r²SCAN's by 0.28. Differences within a host missed by 0.14 eV, which is 90% of their mean size, though those over 0.2 eV had the right sign in 93% of pairs. The only three in oxides (Ga₂O₃ and ZnO) were all about 0.4 eV too shallow (34 to 71% of their depth). HSE06's gaps of GaN and AlN are 8% too narrow, and the other hybrids' 5 to 16% too wide. Oxides' gaps may be further off.", "relaxation_energies": "Missed. 20 were too large by 0.17 eV on average (53% of the measured mean), as an offset and not a factor, and the other hybrids' were larger still. In GaN about 0.07 eV of that comes from how the measured ones are defined. Changes within a host were good to 28%, and those over 0.1 eV had the right sign in 96% of pairs. Ten phonon energies were 37% too low, largely as they leave out the ions beyond the cell.", "light": "Missed. All 16 energies were too low, by 0.45 eV on average (17%; DD-r²SCAN's missed by 12% and HISS's by 11%) and by up to 1.3 in ZnO, though changes over 0.2 eV within a host all had the right sign. Ten widths in GaN were within 11% on average, but their order was unreliable.", "cross_sections": "Missed badly. 30 of 44 got a value. The 16 that release under three times their relaxation energy were off by a median factor of 10, and by up to 10⁵. The other 14 were off by a median factor of about 6,000, and by up to 10¹⁰ or more, nearly all too low, as were all 7 at attractive centres.", "barriers": "Missed. The cross-sections' own had a value for only 11, which missed by 0.02 eV on average, or as much as their size. Of the 16 classical barriers on the curves, 8 were under 0.1 eV, and the rest were 0.12 to 2.3 eV. So a high barrier or a small cross-section here doesn't show that the real capture is slow."}, "known_error": "A random sample, of 69 levels of 25 defects, was repeated in HSE06 in a cell about twice as large, at one k-point. In gaps over 2 eV the levels moved by 0.3% of the gap on average, the relaxation energies by 1.5% of their mean and the barriers by 5% of theirs. In narrower gaps those were 1.3%, 7% and 27%, the last mostly in a few cases. Cross-sections typically moved under twofold, but at worst by over 10⁵ (in Ge). By the later, fuller set of those repeats, about one in nine distances between the minima, and one in seven Huang–Rhys factors, moved by 10% or more. Searching 26 crossings in all coordinates changed their barriers by about 20% of their mean, and lowered 5 by over 0.1 eV. In a small cell, VASP's HSE06 repeated 172 sums of the two relaxation energies to 0.3% of their mean in the wider gaps, and to 0.5% in the narrower. In one more it ended in another electronic state, and was 55% higher. A barrier that rests on an extended curve is rough. Searching 61 defects again, with three times the random moves, found a lower state at 7 of their 183 stable charges (4%).", "definitions": "Q is the mass-weighted distance along the straight line from the higher charge's minimum (x = 0) to the lower's (x = 1). A charge's relaxation energy is its energy at the other's structure above its own minimum. Its phonon energy is from the cell's curvature along Q about that minimum, and its Huang–Rhys factor counts the phonons in its relaxation. A barrier on the curves is the least classical energy at which the two states meet, with the carrier at its band's edge. Tunnelling or a crossing off the line can make a real activation energy far lower, and a repulsive centre's field adds to it. Marcus's is (released − λ)²/4λ, for the mean relaxation energy λ, where the two are within twofold. A capture is inverted if it releases more than the final charge's relaxation energy. Light's energies are vertical ones, between the level and that band's edge. They're given where they lie in the gap and both charges keep the carrier on the defect, and don't show that it glows. A width is at half height, for a Gaussian. It takes one vibration along the line for all those in the cell, and so is narrower than they would give wherever soft and stiff ones both take part. A cross-section is for direct capture by many phonons alone, into one final structure, and is the coefficient over √(3kT/m), with the density-of-states mass. It leaves out capture through excited or hydrogen-like states, other vibrations, Auger capture and light, so a real one can be far larger. The carrier is taken to be in its band, though many oxides trap holes by themselves. A host's atom between the sites, with an empty site beside it, has sometimes just swung aside by about 1 Å, with its bonds whole. A small v is a vacancy.", "notes_with_values_in_HSE06_unless_they_name_another_method": ["In this host HSE06 traps a hole with no defect, about 0.11 eV from its band's edge. So a defect binds one only by as much as its level is deeper than that.", "Some of these results are doubtful; see the notes after them."], "band_gap_eV": {"HSE06": 5.72, "DD-r²SCAN": 6.58, "HISS": 6.58, "r²SCAN": 4.59}, "level_above_valence_band_eV": {"HSE06": 4.8, "DD-r²SCAN": 5.35, "HISS": 5.49, "r²SCAN": 4.09}, "distance_between_the_minima_u½Å": {"HSE06": 4.34, "DD-r²SCAN": 4.3, "HISS": 4.37, "r²SCAN": 4.22}, "longest_move_of_an_atom_Å": {"HSE06": 1.56, "DD-r²SCAN": 1.54, "HISS": 1.57, "r²SCAN": 1.49}, "part_of_each_relaxation_energy_from_ions_beyond_the_cell_eV": 0.28, "states": [{"charge": 0, "net_spin_μB": 1, "structure_in_HSE06": "One H lies on a 4-fold site of O, with 4 Hf at 2.15 to 2.40 Å and 1 O at 2.55 Å.", "relaxation_energy_eV": {"HSE06": 1.65, "DD-r²SCAN": 1.67, "HISS": 1.73, "r²SCAN": 1.57}, "phonon_energy_meV": {"HSE06": 48, "DD-r²SCAN": 47, "HISS": 48, "r²SCAN": 47}, "Huang_Rhys_factor": {"HSE06": 32.0, "DD-r²SCAN": 33.0, "HISS": 34.0, "r²SCAN": 31.0}}, {"charge": -1, "net_spin_μB": 0, "structure_in_HSE06": "One H lies between the sites, with 2 Hf at 1.98 to 2.12 Å and 3 O at 2.20 to 2.36 Å. A 4-fold site of O is empty, 1.55 Å from the H.", "relaxation_is_a_rough_one_from_an_extended_curve_in": "r²SCAN", "relaxation_energy_eV": {"HSE06": 1.17, "DD-r²SCAN": 1.2, "HISS": 1.3, "r²SCAN": 0.93}, "phonon_energy_meV": {"HSE06": 42, "DD-r²SCAN": 42, "HISS": 44, "r²SCAN": 40}, "Huang_Rhys_factor": {"HSE06": 25.0, "DD-r²SCAN": 25.0, "HISS": 27.0, "r²SCAN": 20.0}}], "electron_capture": {"reaction": "v_O–H_i(0) + e⁻ → v_O–H_i(-1)", "centre": "neutral", "energy_released_eV": {"HSE06": 0.92, "DD-r²SCAN": 1.23, "HISS": 1.08, "r²SCAN": 0.5}, "barrier_rests_on_an_extended_curve_in": "r²SCAN", "barrier_on_the_curves_eV": {"HSE06": 0.05, "DD-r²SCAN": 0.0, "HISS": 0.04}, "Marcus's_barrier_eV": {"HSE06": 0.04, "DD-r²SCAN": 0.01, "HISS": 0.03, "r²SCAN": 0.11}, "absorbed_light_that_frees_the_carrier_eV": {"HSE06": 2.57, "DD-r²SCAN": 2.9, "HISS": 2.81, "r²SCAN": 2.07}, "doubts_on_the_cross_section": "The coupling along the line is very weak, as it is where symmetry forbids it, so other vibrations, or a band just past the edge, may carry the capture.", "direct_multiphonon_cross_section_at_300_K_cm²": {"HSE06": 4e-18, "DD-r²SCAN": 4e-17, "HISS": 2.2e-17, "r²SCAN": 1.5e-19}, "its_range_among_the_hybrids_in_decades": 1.0, "in_HSE06": {"coupling_eV_per_u½Å": 0.0007, "coupling_taken_at": "v_O–H_i(-1)", "Sommerfeld_factor_at_300_K": 1.0, "coefficient_at_300_K_cm³_per_s": 3.7e-11, "cross_section_cm²": {"150 K": 4.2e-18, "450 K": 4.6e-18}, "its_activation_energy_near_300_K_eV": 0.01}}, "hole_capture": {"reaction": "v_O–H_i(-1) + h⁺ → v_O–H_i(0)", "centre": "attractive", "energy_released_eV": {"HSE06": 4.8, "DD-r²SCAN": 5.35, "HISS": 5.49, "r²SCAN": 4.09}, "barrier_on_the_curves_eV": {"HSE06": "over 2.5", "DD-r²SCAN": "over 2.5", "HISS": "over 2.5", "r²SCAN": "over 2.5"}, "Marcus's_barrier_eV": {"HSE06": 2.04, "DD-r²SCAN": "over 2.5", "HISS": "over 2.5", "r²SCAN": 1.61}, "emitted_light_eV": {"HSE06": 3.15, "DD-r²SCAN": 3.68, "HISS": 3.77, "r²SCAN": 2.52}, "its_width_at_0_K_eV": {"HSE06": 0.48, "DD-r²SCAN": 0.49, "HISS": 0.49, "r²SCAN": 0.47}, "absorbed_light_that_frees_the_carrier_eV": {"DD-r²SCAN": 6.55}, "doubts_on_the_cross_section": "An attractive centre often captures much faster through its hydrogen-like states.", "direct_multiphonon_cross_section_at_300_K_cm²": {"HSE06": "under 1e-24", "DD-r²SCAN": "under 1e-24", "HISS": "under 1e-24", "r²SCAN": "under 1e-24"}, "in_HSE06": {"coupling_eV_per_u½Å": 0.014, "coupling_taken_at": "v_O–H_i(0)", "Sommerfeld_factor_at_300_K": 15.0}}, "agreement_between_methods": {"the_level_lies": {"in the gap's upper half": "HSE06, DD-r²SCAN, HISS and r²SCAN"}, "the_lower_barrier_on_the_curves_is": {"the electron's": "HSE06, DD-r²SCAN, HISS and r²SCAN"}, "the_electron's_capture_is": {"not inverted": "HSE06, HISS and r²SCAN", "inverted": "DD-r²SCAN"}, "the_hole's_capture_is": {"inverted": "HSE06, DD-r²SCAN, HISS and r²SCAN"}, "range_of_λ_among_the_hybrids_as_percent_of_its_mean": 7}, "atoms_in_HSE06": {"orbital_that_takes_the_carrier": "By Löwdin's projections at x = 0.5 and one k-point, which can make like atoms differ, it has 24% on Hf1 (mostly d), 24% on Hf2 (mostly d) and 18% on Hf4 (mostly d), and 3% on the half of the atoms that is furthest from the defect.", "bonds_and_near_distances_that_change_most_Å_from_0_to_-1": ["Hf5–H1 4.034 → 2.472", "Hf1–H1 2.171 → 3.668", "Hf3–H1 2.198 → 2.756", "Hf4–H1 2.404 → 2.116", "Hf2–Hf4 3.550 → 3.302", "Hf6–O2 2.287 → 2.084", "Hf2–H1 2.152 → 1.980", "Hf3–Hf4 3.561 → 3.394", "Hf2–Hf3 4.091 → 3.942"], "shortest_distances_between_a_vacancy's_neighbours_Å": ["Hf–Hf 3.37 → 3.34 (3.44 in the perfect crystal)", "Hf–Hf 3.38 → 3.34 (3.41 in the perfect crystal)", "Hf–Hf 3.55 → 3.30 (3.56 in the perfect crystal)", "Hf–Hf 3.56 → 3.39 (3.44 in the perfect crystal)", "Hf–Hf 3.51 → 3.50 (3.46 in the perfect crystal)", "Hf–Hf 4.09 → 3.94 (4.02 in the perfect crystal)"], "columns": "atom | place at x = 0, in Å from the defect's middle | move to x = 1, in Å | moments at x = 0 and 1, in μB | Bader charges likewise", "nearest_atoms": ["H1 | 0.07 0.05 0.01 | 0.73 -1.22 -0.65 | 0.04 0.00 | -0.75 -0.62", "Hf1 | -1.63 1.02 0.95 | -0.02 0.02 0.02 | 0.26 0.00 | 2.55 2.14", "Hf2 | 0.55 -1.51 1.42 | -0.02 0.04 -0.12 | 0.21 0.00 | 2.60 2.45", "Hf3 | 1.06 1.56 -1.24 | -0.02 -0.04 0.02 | 0.05 0.00 | 2.70 2.66", "Hf4 | -1.25 -1.13 -1.63 | 0.13 0.04 0.08 | 0.14 0.00 | 2.67 2.50", "O1 | -2.31 0.46 -0.95 | -0.07 -0.05 0.04 | 0.02 0.00 | -1.38 -1.38", "O2 | -0.50 -2.54 -0.24 | -0.23 -0.14 0.06 | 0.04 0.00 | -1.43 -1.41", "O3 | 0.34 0.02 -2.53 | 0.04 0.04 -0.08 | 0.00 0.00 | -1.42 -1.42", "O4 | -0.49 0.03 2.58 | -0.02 0.01 -0.02 | 0.02 0.00 | -1.42 -1.42", "O5 | -0.53 2.59 -0.25 | -0.01 0.00 0.01 | 0.01 0.00 | -1.41 -1.43", "O6 | 2.21 -2.18 -1.94 | 0.12 -0.10 -0.10 | 0.00 0.00 | -1.36 -1.35", "Hf5 | 1.03 -3.68 -1.21 | -0.03 0.10 0.04 | 0.01 0.00 | 2.77 2.74", "Hf6 | -1.65 -4.11 0.97 | -0.01 -0.02 0.03 | 0.01 0.00 | 2.77 2.77"]}, "curves_in_HSE06": {"columns": "x | Q in u½Å | the cell's energy in eV above its own minimum, of v_O–H_i(0) | of v_O–H_i(-1). Brackets mark a point that the curve leaves out, as one charge's electrons are changing their state there or before it, and a dash one that wasn't obtained.", "points": ["-0.53 | -2.29 | 2.656 | (3.663)", "-0.42 | -1.81 | 1.449 | 2.470", "-0.30 | -1.29 | 0.643 | 1.645", "-0.18 | -0.79 | 0.212 | 1.178", "0.00 | 0.00 | 0.000 | 0.886", "0.10 | 0.43 | 0.045 | 0.872", "0.20 | 0.87 | 0.154 | 0.895", "0.30 | 1.30 | 0.290 | 0.883", "0.40 | 1.74 | 0.421 | 0.791", "0.50 | 2.17 | 0.540 | 0.637", "0.60 | 2.60 | 0.657 | 0.457", "0.70 | 3.04 | 0.787 | 0.282", "0.80 | 3.47 | 0.941 | 0.136", "0.90 | 3.90 | 1.129 | 0.037", "1.00 | 4.34 | 1.361 | 0.000", "1.19 | 5.17 | 1.991 | 0.165", "1.36 | 5.88 | 2.824 | 0.656", "1.50 | 6.49 | 3.881 | 1.464", "1.62 | 7.04 | 5.270 | 2.667"]}, "host_crystal": {"primitive_cell_Å": ["5.1136 0.0000 -0.0068", "0.0000 5.1816 0.0000", "-0.8647 0.0000 5.2237"], "supercell_matrix": [[-1, 2, -1], [1, 2, 1], [2, -1, -1]], "nearest_image_Å": 12.4, "means_over_directions_in_r²SCAN": {"optical_permittivity": 4.55, "static_permittivity": 17.6, "mean_longitudinal_optical_phonon_meV": 83}, "masses_of_one_band_and_valley_in_HSE06": {"electron": {"density_of_states": 1.6, "harmonic_mean": 1.3}, "hole": {"density_of_states": 3.1, "harmonic_mean": 2.7}}}, "notes_on_the_results": {"notes_with_values_in_HSE06_unless_they_name_another_method": ["This v_O–H_i(0) lies 0.19 eV above the lowest that was found at that charge, which lies on site 2 of O's 2 kinds (3 Hf at a mean 2.08 Å in the crystal). The level between the two charges' lowest states, which needs a change of site, is at 4.98 eV from the valence band's edge.", "v_O–H_i(0) is never the lowest charge (a negative U), by at least 0.15 eV: +1 and -1 are equal at 5.14 eV from the valence band's edge, though their lowest states and its own aren't all on one kind of site.", "In HSE06, DD-r²SCAN, HISS and r²SCAN an atom moves by over 0.6 Å, so one straight vibration describes the change only roughly."]}, "run_times": ["HSE06 relaxation and search for lower electronic states in our DFT code, 4 runs (144 atoms): 35 to 42 s each on one H100.", "HSE06 in our DFT code: both charges' relaxations, the points of both curves, and the searches for lower electronic states (144 atoms): 351 s on one H100.", "HSE06 relaxation of the perfect supercell, and band edges in the primitive cell, in our DFT code (144 atoms): 19 s on one H200.", "HSE06 electron–phonon couplings with the band edges in our DFT code (144 atoms): 201 s on one H100.", "DD-r²SCAN in our DFT code: both charges' relaxations, the points of both curves, and the searches for lower electronic states (144 atoms): 390 s on one H100.", "DD-r²SCAN relaxation of the perfect supercell, and band edges in the primitive cell, in our DFT code (144 atoms): 17 s on one H200.", "HISS in our DFT code: both charges' relaxations, the points of both curves, and the searches for lower electronic states (144 atoms): 436 s on one H100.", "HISS relaxation of the perfect supercell, and band edges in the primitive cell, in our DFT code (144 atoms): 49 s on one H200.", "r²SCAN in our DFT code: both charges' relaxations, the points of both curves, and the searches for lower electronic states (144 atoms): 2,014 s on 32 vCPUs (Intel Xeon 6975P-C).", "r²SCAN relaxation of the perfect supercell, and band edges in the primitive cell, in our DFT code (144 atoms): 20 s on 32 vCPUs (AMD EPYC)."]}